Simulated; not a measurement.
{"material": "amorphous SiO₂/largely crystalline HfO₂ with an oxide layer of 75% B and 25% Sm", "family": "dipole layers between amorphous silica and largely crystalline hafnia", "design": {"dopant": "Sm", "codopant": "B", "share": 75}, "added_cations_1e14_per_cm2": {"B": 5.44, "Sm": 1.81}, "method": "Learned potentials made this structure. NEP89 quenched the two films, and PET-MAD relaxed them, and then, with every mass set to 25 u, melted the middle of the stack at 5000 K, held it at 3200 K for 4.5 ps, cooled it to 1400 K in 9 ps and then to 100 K, and relaxed it. r²SCAN in our DFT code at 500 eV (PAW, Γ point, dipole correction) then relaxed it for up to 12 steps, towards 0.12 eV/Å. Atoms tagged 0 stayed where the potentials put them, and those tagged 2 moved as one body. The undoped stacks' and crystalline oxides' values were calculated beforehand in our DFT code, with the same PAW files. A threshold shift is the vacuum step of a blank, which is the same stack with a layer of HfO₂, less this stack's. The learned potential is poor for open 4f shells, so it melted Y in place of Sm, and only the DFT relaxation tells the two apart. There Sm is trivalent, with its 4f electrons held in the core, so their levels are left out of the gap.", "check_against_measurements": "This method missed its check: for six elements, differences between mean shifts were 0.32 V off, where 0.25 was allowed and predicting no change gives 0.44. That supports a large change's direction, and not its size. The other quantities are unchecked. No measured shift was compared for B. No measured shift was compared for Sm.", "limits": "There is no silicon channel, gate metal or fixed charge, and the layer was put at the interface by hand. The potentials have no explicit long-range electrostatics. PET-MAD's energies favour large dipoles more than r²SCAN's do, so it probably exaggerates differences between layers. The slab's free faces can set its gap. The melt's height is fixed by an assumed volume for each oxide, which the added thickness mostly repeats.", "note": "This is one small glass. Its step scatters from glass to glass by 0.6 to 1.2 V, depending on the layer, so only the mean of many is a prediction. A state's shares are as our DFT code divides it among the atoms, and another division would give other shares.", "caution": "Some of these results are doubtful; see the notes after them.", "zero_of_the_shifts": "The blank only adds HfO₂ to HfO₂, which should shift nothing, yet its vacuum step lies 0.26 ± 0.05 V from that of the stack with no layer, for an unknown cause. So the zero of these shifts is unsure by about that much, and those from the blank were mostly more negative than the measured ones. This layer's mean shift is negative from the blank and positive from the stack with no layer, so the calculation doesn't show which way it moves a threshold.", "threshold_shift_of_all_cells_V": {"mean": -0.208, "standard_error": 0.078, "cells": 127, "mean_from_the_stack_with_no_layer": 0.052}, "r2SCAN": {"vacuum_step_hafnia_less_silica_eV": -1.173, "slab_gap_eV": 4.127, "highest_filled_state_shares": {"Si": 0.0, "O": 0.95, "Hf": 0.04, "B": 0.01, "Sm": 0.01}, "lowest_empty_state_shares": {"Si": 0.0, "O": 0.39, "Hf": 0.58, "B": 0.01, "Sm": 0.02}, "threshold_shift_V": -0.428, "largest_force_left_eV_per_angstrom": 0.372, "dopants": {"B": {"effective_coordination_number": 2.96, "oxygen_bond_angstrom": 1.376, "share_of_its_oxygens_on_Si": 0.12, "share_of_its_oxygens_on_Hf": 0.62}, "Sm": {"effective_coordination_number": 5.35, "oxygen_bond_angstrom": 2.333, "share_of_its_oxygens_on_Si": 0.08, "share_of_its_oxygens_on_Hf": 0.83}}, "Si_O_Si_bridges": 46, "oxygens_on_one_Si": 4, "O_O_bonds": 0}, "structure_from_the_learned_potentials": {"cell_angstrom": [10.5, 10.5, 29.0], "elements": "Si Si Si Si O Si O O O O O O O O Si O Si O O O O Si Si O Si O Si Si O Si O Si O O Si O O Si Si O Si O O O Si O Si O O O O O O O O Si O O O Si O O O O O O Si O O O Si O O O O Hf Hf Hf O O Hf O Hf O Hf O O Hf O O Hf Hf O O Hf Hf O O Hf Hf O O O O Hf O O Hf O Hf O O Hf O O O O O O O Hf O O O O Hf Hf O O O O O Hf Hf O O O O O O O O Hf Hf O O O O O O B O O B B O O B B O Sm Sm B O", "tags": "10110101010010101001100110010000001010010001110011011111001011010101111012222222211112211112212111111122111221212121221211121121221112221212222211111111111111111111", "positions_angstrom": [[5.641, 1.101, 11.06], [0.029, 0.477, 6.336], [3.389, 2.045, 12.576], [1.426, 1.132, 10.062], [0.359, 4.674, 5.697], [9.968, 3.473, 10.77], [9.82, 3.483, 7.719], [9.455, 0.779, 12.077], [0.684, 6.24, 7.907], [7.039, 0.484, 11.649], [0.181, 1.954, 5.685], [3.672, 9.9, 7.988], [10.369, 7.353, 10.202], [10.15, 7.222, 5.708], [4.691, 3.837, 9.62], [7.643, 7.976, 5.786], [10.327, 6.04, 9.265], [6.54, 6.491, 7.584], [8.519, 3.264, 5.416], [5.094, 0.014, 10.012], [1.263, 8.189, 12.228], [5.299, 6.483, 8.596], [2.772, 0.63, 7.387], [3.748, 3.65, 12.535], [8.487, 10.205, 11.398], [7.267, 3.893, 7.638], [9.726, 9.904, 8.857], [2.942, 4.846, 11.75], [4.418, 3.445, 8.088], [9.18, 8.419, 6.213], [9.658, 9.838, 5.537], [4.358, 3.107, 6.517], [4.987, 6.878, 5.505], [2.139, 1.494, 8.615], [0.041, 4.909, 13.123], [1.559, 10.446, 6.545], [3.799, 8.733, 13.018], [0.732, 6.16, 6.277], [6.57, 6.749, 5.996], [5.204, 7.983, 9.211], [3.713, 6.039, 6.168], [9.44, 8.628, 7.832], [3.912, 6.239, 7.772], [5.504, 2.595, 10.343], [4.25, 9.28, 9.409], [3.32, 6.436, 11.773], [8.556, 4.02, 8.593], [9.779, 0.637, 7.781], [4.767, 1.224, 12.414], [9.914, 6.358, 12.671], [2.232, 6.563, 5.775], [0.318, 2.231, 10.32], [5.524, 5.258, 9.65], [9.028, 8.751, 11.982], [8.518, 3.292, 10.028], [10.265, 7.689, 11.803], [7.074, 5.351, 5.345], [8.817, 5.601, 8.916], [9.692, 3.674, 12.368], [9.993, 3.36, 6.108], [0.283, 4.766, 10.176], [2.417, 1.364, 11.393], [3.708, 4.437, 5.82], [0.605, 10.194, 9.776], [3.584, 1.677, 6.428], [1.506, 4.748, 12.456], [7.146, 3.866, 6.014], [3.23, 4.264, 10.24], [3.126, 8.796, 10.486], [8.45, 10.012, 9.799], [2.86, 8.013, 11.905], [5.812, 2.971, 5.784], [5.244, 9.084, 18.29], [0.68, 6.716, 23.602], [7.683, 6.716, 23.595], [4.183, 0.097, 22.124], [5.932, 2.762, 23.225], [7.682, 0.099, 22.126], [5.932, 4.232, 21.832], [9.434, 6.761, 21.639], [9.431, 2.761, 23.231], [10.297, 1.51, 14.842], [6.186, 1.942, 19.677], [5.354, 9.67, 14.554], [0.908, 9.411, 18.087], [5.933, 6.76, 21.639], [9.433, 4.233, 21.841], [3.868, 4.044, 17.438], [2.07, 6.83, 14.896], [9.64, 6.392, 18.086], [9.441, 1.284, 19.29], [7.683, 5.347, 22.122], [7.678, 3.909, 23.652], [0.583, 5.396, 20.057], [0.682, 5.349, 22.127], [8.703, 1.438, 13.788], [0.908, 0.97, 17.713], [7.383, 8.203, 19.68], [0.328, 2.419, 16.45], [2.432, 1.311, 19.506], [4.185, 5.545, 20.044], [3.767, 7.916, 19.454], [2.429, 1.513, 21.642], [2.431, 9.485, 21.841], [9.47, 4.438, 19.099], [0.672, 0.205, 20.038], [2.961, 3.01, 18.797], [0.68, 0.099, 22.128], [5.934, 1.509, 21.642], [5.744, 6.984, 19.361], [2.428, 6.764, 21.644], [7.983, 2.933, 19.573], [4.182, 5.348, 22.123], [3.225, 8.938, 15.326], [4.184, 6.714, 23.597], [6.954, 7.068, 17.418], [9.431, 9.484, 21.836], [4.183, 3.907, 23.65], [5.564, 2.767, 17.984], [5.933, 9.482, 21.835], [7.064, 2.655, 16.481], [0.939, 7.939, 19.431], [7.909, 5.666, 19.966], [0.682, 1.467, 23.602], [10.492, 4.659, 14.683], [9.246, 7.47, 19.643], [2.432, 2.761, 23.228], [8.766, 1.798, 17.304], [7.681, 9.158, 23.652], [0.679, 9.159, 23.653], [9.408, 9.43, 18.408], [0.131, 2.798, 19.501], [2.33, 6.369, 19.531], [2.431, 8.012, 23.229], [4.183, 9.156, 23.651], [0.682, 3.909, 23.655], [2.922, 1.897, 14.14], [7.682, 1.466, 23.601], [4.324, 0.83, 20.025], [4.181, 1.465, 23.596], [2.432, 4.234, 21.838], [9.431, 1.512, 21.645], [5.932, 8.01, 23.225], [9.431, 8.01, 23.225], [5.319, 5.561, 17.773], [1.21, 8.337, 16.456], [7.479, 2.745, 14.599], [10.203, 4.105, 17.246], [2.923, 9.935, 18.447], [6.38, 0.544, 16.292], [3.255, 2.716, 15.201], [2.455, 5.587, 17.678], [7.457, 0.415, 19.666], [3.968, 9.069, 18.71], [2.202, 8.011, 15.467], [2.248, 3.126, 16.09], [7.632, 10.385, 14.421], [6.605, 5.755, 17.203], [4.123, 9.113, 14.3], [7.298, 4.68, 16.768], [0.591, 5.952, 16.326], [7.275, 9.403, 17.747], [6.408, 10.395, 15.051], [4.472, 3.183, 15.627]]}, "structure_after_r2SCAN": {"cell_angstrom": [10.5, 10.5, 29.0], "elements": "Si Si Si Si O Si O O O O O O O O Si O Si O O O O Si Si O Si O Si Si O Si O Si O O Si O O Si Si O Si O O O Si O Si O O O O O O O O Si O O O Si O O O O O O Si O O O Si O O O O Hf Hf Hf O O Hf O Hf O Hf O O Hf O O Hf Hf O O Hf Hf O O Hf Hf O O O O Hf O O Hf O Hf O O Hf O O O O O O O Hf O O O O Hf Hf O O O O O Hf Hf O O O O O O O O Hf Hf O O O O O O B O O B B O O B B O Sm Sm B O", "tags": "10110101010010101001100110010000001010010001110011011111001011010101111012222222211112211112212111111122111221212121221211121121221112221212222211111111111111111111", "positions_angstrom": [[5.571, 1.118, 11.075], [0.029, 0.477, 6.336], [3.335, 2.078, 12.556], [1.412, 1.131, 10.05], [0.359, 4.674, 5.697], [9.953, 3.468, 10.758], [9.82, 3.483, 7.719], [9.419, 0.756, 12.144], [0.684, 6.24, 7.907], [7.026, 0.584, 11.633], [0.181, 1.954, 5.685], [3.672, 9.9, 7.988], [10.296, 7.345, 10.197], [10.15, 7.222, 5.708], [4.638, 3.851, 9.617], [7.643, 7.976, 5.786], [10.322, 6.036, 9.258], [6.54, 6.491, 7.584], [8.519, 3.264, 5.416], [5.041, -0.022, 10.084], [1.155, 8.248, 12.149], [5.299, 6.483, 8.596], [2.772, 0.63, 7.387], [3.741, 3.67, 12.466], [8.462, 10.222, 11.406], [7.267, 3.893, 7.638], [9.726, 9.904, 8.857], [2.861, 4.83, 11.711], [4.418, 3.445, 8.088], [9.18, 8.419, 6.213], [9.658, 9.838, 5.537], [4.358, 3.107, 6.517], [4.987, 6.878, 5.505], [2.139, 1.494, 8.615], [-0.021, 4.897, 13.116], [1.559, 10.446, 6.545], [3.656, 8.698, 12.952], [0.732, 6.16, 6.277], [6.57, 6.749, 5.996], [5.2, 7.984, 9.214], [3.713, 6.039, 6.168], [9.44, 8.628, 7.832], [3.912, 6.239, 7.772], [5.421, 2.594, 10.351], [4.222, 9.263, 9.405], [3.168, 6.426, 11.714], [8.556, 4.02, 8.593], [9.779, 0.637, 7.781], [4.721, 1.24, 12.455], [9.876, 6.361, 12.695], [2.232, 6.563, 5.775], [0.296, 2.216, 10.334], [5.49, 5.26, 9.661], [8.927, 8.734, 11.975], [8.507, 3.282, 10.018], [10.174, 7.689, 11.791], [7.074, 5.351, 5.345], [8.817, 5.601, 8.916], [9.626, 3.694, 12.339], [9.993, 3.36, 6.108], [0.277, 4.767, 10.185], [2.413, 1.362, 11.363], [3.708, 4.437, 5.82], [0.598, 10.192, 9.773], [3.584, 1.677, 6.428], [1.465, 4.684, 12.516], [7.146, 3.866, 6.014], [3.154, 4.267, 10.194], [3.048, 8.763, 10.411], [8.453, 10.044, 9.805], [2.735, 8.006, 11.831], [5.812, 2.971, 5.784], [4.71, 10.132, 18.024], [0.094, 7.24, 23.402], [7.097, 7.24, 23.395], [3.597, 0.621, 21.925], [5.346, 3.286, 23.025], [7.096, 0.623, 21.926], [5.346, 4.756, 21.633], [8.849, 7.285, 21.44], [8.846, 3.285, 23.032], [9.817, 1.692, 14.842], [5.62, 2.266, 19.441], [5.108, 9.639, 14.508], [0.388, 9.965, 17.817], [5.348, 7.284, 21.44], [8.847, 4.756, 21.641], [3.347, 4.403, 17.283], [1.533, 7.201, 14.731], [8.964, 6.847, 17.918], [8.842, 1.771, 19.056], [7.097, 5.871, 21.922], [7.092, 4.433, 23.453], [0.014, 5.973, 19.843], [0.097, 5.873, 21.928], [8.332, 1.594, 13.646], [0.31, 1.534, 17.545], [6.854, 8.642, 19.356], [-0.087, 2.955, 16.16], [1.827, 1.812, 19.331], [3.632, 6.053, 19.864], [3.412, 8.375, 18.901], [1.843, 2.037, 21.443], [1.845, 10.009, 21.641], [8.888, 4.873, 18.996], [0.086, 0.682, 19.832], [2.374, 3.538, 18.687], [0.094, 0.623, 21.928], [5.348, 2.033, 21.442], [5.391, 7.211, 19.211], [1.843, 7.287, 21.444], [7.386, 3.398, 19.399], [3.596, 5.872, 21.924], [2.85, 9.197, 15.171], [3.598, 7.238, 23.398], [6.278, 7.479, 17.131], [8.846, 10.008, 21.636], [3.597, 4.431, 23.451], [5.009, 3.155, 17.787], [5.347, 10.005, 21.636], [6.395, 3.06, 16.082], [0.446, 8.45, 19.124], [7.176, 6.113, 19.767], [0.096, 1.991, 23.403], [10.355, 4.622, 14.685], [8.782, 8.032, 19.419], [1.846, 3.285, 23.028], [7.981, 2.152, 17.121], [7.095, 9.682, 23.453], [0.093, 9.683, 23.454], [8.901, 9.851, 18.189], [-0.466, 3.292, 19.395], [1.852, 6.922, 19.299], [1.845, 8.536, 23.029], [3.597, 9.68, 23.452], [0.097, 4.433, 23.455], [2.741, 2.002, 14.072], [7.097, 1.99, 23.402], [3.709, 1.343, 19.876], [3.596, 1.989, 23.397], [1.846, 4.758, 21.639], [8.846, 2.036, 21.446], [5.347, 8.534, 23.025], [8.845, 8.534, 23.026], [4.777, 5.882, 17.61], [0.734, 8.829, 16.208], [7.18, 3.04, 14.279], [9.554, 4.479, 17.128], [2.334, 10.456, 18.27], [5.677, 1.085, 15.795], [2.988, 2.918, 15.079], [1.891, 5.985, 17.507], [6.988, 0.832, 19.611], [3.509, 9.684, 18.398], [1.729, 8.38, 15.294], [1.943, 3.312, 15.932], [7.266, 10.594, 14.392], [5.96, 6.155, 16.872], [3.845, 9.178, 14.224], [6.607, 5.141, 16.27], [0.007, 6.39, 16.216], [6.736, 9.812, 17.355], [5.946, 10.682, 14.817], [4.152, 3.527, 15.434]]}, "notes_on_the_results": {"known_limit": "Where our DFT code holds a lanthanide's 4f shell in the core, it uses pslibrary's PAW files with an added f projector. That projector was set by agreement with VASP, so a repeat in VASP isn't wholly independent. "}, "run_times": ["melt and quench of 2 cells with the learned potential PET-MAD, 64 runs (164 atoms): 2,184 to 7,458 s each on 4 vCPUs (AMD EPYC, Intel Xeon).", "r²SCAN relaxation in our DFT code, 128 runs (164 atoms): 127 to 865 s each on 16 vCPUs (AMD EPYC, Intel Xeon).", "HSE06 single point in our DFT code, 4 runs (164 atoms): 640 to 742 s each on 16 vCPUs (AMD EPYC, Intel Xeon)."]}